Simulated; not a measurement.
{"formula": "Y2ZrTe4", "space_group": "C2/m", "property": "orbital make-up of the electronic states", "method": {"name": "r²SCAN+rVV10, with Löwdin's projections of the states", "program": "our DFT code", "known_error": "In our tests on 61 crystals, our DFT code and VASP agreed within 0.05 eV on a centre and 1 point on a share nine times in ten, but another choice of orbitals often changes a share by 10 to 60% of itself, and typically moves a centre by 0.1 eV, or by 0.3 for an early metal's d and 0.7 for a metal's p."}, "notes": ["Our DFT code projects the states on free atoms' orbitals, made orthogonal by Löwdin's method, and our own script averages over energy, so counts and shares are approximate.", "A shell's centre is the mean energy of the middle 80% of its filled states, over all its element's atoms, and its marks are the means around their 10% and 90% points. Its count includes its share of the bonds, so a formally empty shell has one too.", "Energies are from the Fermi level, and states are counted down to −17 eV. A shell may have gaps between its marks, so its centre is a mean and needn't be a level. Weight in a distant band can pull a mark far out, and the centre too.", "Densities of states are of both spins, and are converged to about 5%, except beside narrow peaks and in dips. Those at the Fermi level are averaged over about 0.1 eV, so beside a steep edge they take in its tail.", "The rest of the states lies in shells that aren't named, such as most elements' outer s, or in no orbital, as between the atoms. Most metals' empty p shells aren't projected on, so their neighbours' counts and shares take in part of that weight.", "The d shell of Y is wide enough to take in part of the neighbours' states, so its weight in the filled states and at the Fermi level can be too high.", "These states are calculated without spin–orbit coupling, which would split Te 5p."], "structure": {"cell": {"a": 15.492, "b": 4.261, "c": 7.518, "beta": 118.75}, "sites": [["Y", "4i", 0.2516, 0, 0.2361], ["Zr", "2a", 0, 0, 0], ["Te", "4i", 0.1126, 0, 0.7804], ["Te", "4i", 0.3798, 0, 0.7108]], "relaxed_in": "r²SCAN+rVV10", "starting_structure": "a calculated one from the Alexandria database"}, "values": {"filled_shells": {"Y 4d": {"electrons_per_atom": 2.0, "centre_eV": null, "lower_mark_eV": null, "upper_mark_eV": -0.6}, "Zr 4d": {"electrons_per_atom": 3.0, "centre_eV": -2.77, "lower_mark_eV": null, "upper_mark_eV": -0.3}, "Te 5s": {"electrons_per_atom": 1.7, "centre_eV": -11.89, "lower_mark_eV": -12.4, "upper_mark_eV": -10.8}, "Te 5p": {"electrons_per_atom": 4.5, "centre_eV": -3.5, "lower_mark_eV": -5.0, "upper_mark_eV": -2.2}}, "states_at_the_fermi_level_per_eV_per_atom": 0.18, "mean_states_per_eV_per_atom_in_ranges_from_the_fermi_level": {"−1.5 to 0 eV": 0.2, "−0.3 to 0 eV": 0.21, "0 to 0.3 eV": 0.31, "0 to 1.5 eV": 0.77}, "shares_at_the_fermi_level_percent": {"Zr 4d": 47, "Y 4d": 36, "Te 5p": 12, "the rest": 5}, "states_at_the_fermi_level_per_eV_per_atom_of_its_element": {"Y 4d": 0.23, "Zr 4d": 0.61, "Te 5s": 0.001, "Te 5p": 0.037}}, "ground_state": {"method": "r²SCAN+rVV10", "program": "our DFT code", "energy_above_hull_meV_per_atom": 80, "magnetic_order": "none"}, "notes_on_the_results": {"notes": ["Part of Y 4d lies far down, among the s bands, which pull its lower mark down to −9.4 eV, and can pull its centre too, which comes out at −3.38 eV, so neither is given as a value.", "Part of Zr 4d lies far down, among the s bands, which pull its lower mark down to −7.0 eV, so that isn't given as a value.", "Within 1.5 eV of the Fermi level the density of states, per eV and atom and averaged over about 0.1 eV, is highest (0.99) at +0.60 eV. Unaveraged, it is under 0.002, as in a gap or a very light band, from about −1.23 to −1.03 eV."]}, "run_times": {"this_property": ["Our DFT code, r²SCAN+rVV10 single point with density of states (7 atoms, 486 k-points, 2,560-point k-mesh for the density of states): 66 s on 16 vCPUs (Intel Xeon)."]}}